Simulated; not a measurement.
{"formula": "AgCoO2", "space_group": "P6_3/mmc", "property": "point defect", "of": {"defect": "interstitial Li"}, "method": {"name": "HSE06 supercell at one k-point, with the atoms held where r²SCAN left them after a search in PBEsol, and corrected for its size", "program": "VASP 6.6.1, with our DFT code for the band gap and the permittivities, and pydefect 0.10.1 for the correction"}, "notes": ["Charges from +1 to −1 were calculated, in a supercell of 96 atoms whose images lie 9.9 Å apart. There, at one mean-value k-point, away from Γ, VASP relaxed six defect structures with PBEsol, and then, with r²SCAN, the best at each charge that the defect held. A relaxation stops, often at its first step in the second functional, once it is predicted to gain under 4 meV more in the first or 8 meV in the second, and that gain is counted. One that runs out of steps may have up to 50 meV left. The size correction (after Kumagai and Oba) uses a static permittivity of 11.3 to 13.0 by axis.", "Only its likeliest places were calculated, so a lower one may have been missed. Only the nearest neighbours are listed, so longer bonds may be left out. The host's Co may turn high-spin beside a defect, which wasn't sought, so lower states may have been missed.", "HSE06 may make the gap of a non-magnetic compound of Co far too wide, as it does pyrite's by over 1 eV, so levels may lie nearer one edge or both than is given.", "The remaining notes are on the crystal's structure and ground state.", "r²SCAN puts Cu's and Ag's filled d levels too high, so such a compound's gap is typically 0.8 to 1.5 eV too narrow, and can close."], "caution": "Some of these results are doubtful; see the notes after them.", "values": {"host_band_gap_eV": 2.76, "stable_charges": null, "transition_levels": [{"charges": "+1/0", "above_valence_band_eV": null, "below_conduction_band_eV": null}]}, "structure": {"cell": {"a": 2.859, "c": 12.282}, "sites": [["Ag", "2c", "1/3", "2/3", 0.25], ["Co", "2a", 0, 0, 0], ["O", "4f", "1/3", "2/3", 0.0778]], "relaxed_in": "r²SCAN", "starting_structure": "a calculated one from the Materials Project"}, "ground_state": {"method": "r²SCAN", "program": "our DFT code", "energy_above_hull_meV_per_atom": 0, "magnetic_order": "none"}, "notes_on_the_results": {"notes": ["VASP then ran HSE06 on two of the defect's structures and on the perfect cell, with the atoms held. Those are the states that were stable in r²SCAN or might become so, and the hybrid hasn't tested any other charge. The valence-band top is the perfect cell's highest level, moved by r²SCAN's step from its k-point to the true top, and the gap of 2.8 eV is HSE06's by our DFT code.", "The study in r²SCAN has these doubts. At a charge of 0 no state was found that holds the electron tightly, but it may well trap itself on Co, so that charge's energy and levels aren't settled. The hybrid ran only on its structures, so a level beside a charge of 0 isn't settled here either.", "A carrier is widely spread in the hybrid. In so small a cell its exchange with itself and the size correction then make its level too deep, so that isn't settled.", "As the Fermi level rises through the gap, the defect's charge seems to go from +1 to 0. (+1/0) isn't settled, and came out 2.63 eV above the valence-band top and 0.13 eV below the conduction-band bottom. No negative state was found to be stable in the gap.", "Counting from the valence-band top, the study from r²SCAN's energies, in the same gap, has (+1/0) shallow, about 0.055 eV from the conduction-band bottom by a hydrogen-like model. Not all of that study's levels are settled.", "At a charge of +1, it has 3 O at 1.78 Å. At a charge of 0, with one unpaired electron, it has 3 O at 1.78 to 1.80 Å.", "At a charge of 0 a carrier has a wide orbital, which in so small a cell gains up to 0.13 eV too much by exchange with itself, so it may be bound that much less."], "on_the_method": {"known_error": "This sort of defect wasn't checked systematically, but donors' levels deeper than 0.1 eV were 0.3 eV from measured ones on average, and anion vacancies' 0.5 eV."}}, "run_times": {"this_property": ["Our DFT code, r²SCAN single point (8 atoms, 128 k-points): 3 s on 4 vCPUs (AMD EPYC 9R45).", "Our DFT code, HSE06 single point with band energies (8 atoms, 300 k-points, bands at 4 k-points): 50 s on 16 vCPUs (Intel Xeon).", "Our DFT code, r²SCAN single point with band energies (8 atoms, 300 k-points, bands at 4 k-points): 6 s on 4 vCPUs (Intel Xeon).", "Our DFT code, r²SCAN DFPT Γ-point phonons, permittivity and Born charges with their ground state (8 atoms, 363 k-points, further k-points of its own for the field's response): 21 s on 16 vCPUs (AMD EPYC).", "pydefect, finite-size charge corrections, 7 runs: 2 to 3 s each on 4 vCPUs, summing to 18 s.", "Its runs, timed or not, include those on the perfect crystal, and the semilocal search for the defect's structures."]}}